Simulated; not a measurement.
{"formula": "Co4Rh3Ir2", "space_group": "C2/m", "property": "Bader charges", "method": {"name": "r²SCAN, with Bader's analysis of the density", "program": "our DFT code", "known_error": "In our tests on over 100 crystals, our DFT code's and VASP's mean charges of an element differed by 0.01 e in the median, and by about 0.3 e at most, in perchlorates, where our DFT code's match a calculation with all the electrons."}, "notes": ["A Bader charge is not an oxidation state: in a salt it's usually smaller, and in an alloy it also counts how the atoms share the space.", "Our own script averages the atoms' charges, and gives any maximum of the density on a bond between two like atoms of a non-metal or metalloid to those atoms.", "Electrons between the atoms, as in an electride, count as an atom's unless the density has a maximum there.", "The values leave out spin–orbit coupling.", "The remaining notes are on the crystal's structure and ground state.", "r²SCAN puts the magnetic metals Cr, Fe and Co too low in energy beside many of their compounds, so one that has been made can seem unstable, most of all where that element is among its competing phases.", "The magnetic orders were compared without spin–orbit coupling, which is strong on Rh, and can change which is lowest.", "r²SCAN can give a metal moments that are too large, or that the real one lacks, and can choose the wrong order."], "values": {"mean_charges_e": {"Co": 0.32, "Rh": -0.24, "Ir": -0.29}, "mean_basin_volumes_Å3": {"Co": 10.6, "Rh": 14.2, "Ir": 15.2}}, "structure": {"cell": {"a": 13.717, "b": 2.663, "c": 7.003, "beta": 115.71}, "sites": [["Co", "4i", 0.1864, 0, 0.3417], ["Co", "4i", 0.4801, 0, 0.6657], ["Rh", "2a", 0, 0, 0], ["Rh", "4i", 0.142, 0, 0.653], ["Ir", "4i", 0.3319, 0, 0.992]], "relaxed_in": "r²SCAN", "starting_structure": "a calculated one from the Alexandria database"}, "ground_state": {"method": "r²SCAN", "program": "our DFT code", "energy_above_hull_meV_per_atom": 43, "magnetic_order": "antiferromagnetic"}, "run_times": {"this_property": ["Our DFT code, r²SCAN single point with Bader charges (18 atoms, 480 k-points, spin-polarised): 87 s on 16 vCPUs (AMD EPYC)."]}}